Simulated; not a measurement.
{"formula": "Ho2Se3", "space_group": "Fddd", "property": "electronic permittivity and Born charges", "method": {"name": "HSE06 perturbation theory, with the ions held, on the structure from r²SCAN+rVV10", "program": "our DFT code", "known_error": "In our tests of HSE06 on 19 crystals without moments, the electronic permittivity was typically 2% from the measured one, and at worst 35% too low, but no tested crystal had 4f in the core."}, "notes": ["The structure's stability wasn't tested in HSE06.", "The remaining notes are on the crystal's structure and ground state.", "Ho is calculated as trivalent, with its 4f electrons held in the core, so their moment and levels are left out. Its PAW file is pslibrary's, regenerated with an added f projector that was set by agreement with VASP.", "The gap in r²SCAN+rVV10 is typically 20 to 30% too narrow, by our tests."], "caution": "Some of these results are doubtful; see the notes after them.", "structure": {"origin_choice": 2, "cell": {"a": 8.101, "b": 11.363, "c": 24.185}, "sites": [["Ho", "16g", 0.125, 0.125, 0.0409], ["Ho", "16g", 0.125, 0.125, 0.3776], ["Se", "16e", 0.369, 0.125, 0.125], ["Se", "32h", 0.1185, 0.3731, 0.2064]], "relaxed_in": "r²SCAN+rVV10", "starting_structure": "a calculated one from the Materials Project"}, "values": {"electronic_permittivity": null, "refractive_index": null, "principal_refractive_indices": null, "birefringence": null, "reflectance_below_the_gap": null, "electronic_polarisability_Å3_per_formula_unit": null, "electronic_permittivity_tensor": null, "born_charges_e": null}, "ground_state": {"method": "r²SCAN+rVV10", "program": "our DFT code", "energy_above_hull_meV_per_atom": 0, "magnetic_order_without_4f_moments": "none"}, "notes_on_the_results": {"notes": ["The numbers that follow are only as calculated, and are too unsure to count as results. The response to a field didn't converge with the k-points of our usual mesh, and a run on a finer one gave no result.", "Electronic permittivity ε∞, with the ions held: 5.87 along a, 6.02 along b and 6.08 along c, with a mean of 5.99. Well below the gap and above the vibrations, the mean gives a refractive index of 2.447, and the birefringence is 0.044.", "Born charges in e, as means over directions: Ho1 +3.62 (principal values +2.58, +3.72 and +4.55), Ho2 +4.01 (principal values +3.20, +3.34 and +5.48), Se1 −2.49 (principal values −3.59, −2.25 and −1.64), Se2 −2.56 (principal values −3.66, −2.30 and −1.73)."]}, "run_times": {"this_property": ["Our DFT code, HSE06 single point (20 atoms, 9 k-points): 97 s on 16 vCPUs (AMD EPYC).", "Our DFT code, HSE06 DFPT permittivity and Born charges with their ground state (20 atoms, 9 k-points): 20 min on 32 vCPUs (AMD EPYC).", "Our DFT code, r²SCAN DFPT permittivity and Born charges with their ground state, 2 runs (20 atoms): 2.0 min (9 k-points) and 8.0 min (32 k-points, 64-point k-mesh for the field's response in a reduced basis) on 16 vCPUs (AMD EPYC).", "Our DFT code, HSE06 DFPT permittivity and Born charges with their ground state, unfinished (20 atoms, 32 k-points): 10 h on 32 vCPUs (AMD EPYC).", "Together these used 334 vCPU-hours."]}}